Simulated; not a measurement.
{"formula": "TaNb12Ir3", "space_group": "Pmmm", "property": "Mössbauer parameters", "of": {"nucleus": "193Ir"}, "method": {"name": "r²SCAN", "program": "dft", "known_error": "These runs use's own PAW data, which differ from the ground state's."}, "notes": ["Spin–orbit coupling is left out, which can move the gradients at and beside Ta and Ir. In our tests it moved some heavy elements' by next to nothing, and Bi's in Bi₂Se₃ by over half."], "caution": "Some of these results are doubtful; see the notes after them.", "values": {"sites": {"Ir1": {"isomer_shift_mm_per_s": 1.61, "quadrupole_splitting_mm_per_s": 0.4, "Vzz_1e21_V_per_m2": 2.56, "asymmetry": 0.4, "Vzz_axis": "along b"}, "Ir2": {"isomer_shift_mm_per_s": 1.62, "quadrupole_splitting_mm_per_s": -0.16, "Vzz_1e21_V_per_m2": -1.01, "asymmetry": 0.12, "Vzz_axis": "along b"}}, "mean_isomer_shift_mm_per_s": 1.62}, "structure": {"cell": {"a": 5.167, "b": 5.179, "c": 10.39}, "sites": [["Ta", "1a", 0, 0, 0], ["Nb", "2k", 0.2532, 0.5, 0], ["Nb", "2l", 0.25, 0.5, 0.5], ["Nb", "2s", 0.5, 0, 0.131], ["Nb", "2s", 0.5, 0, 0.379], ["Nb", "4u", 0, 0.2512, 0.2521], ["Ir", "1c", 0, 0, 0.5], ["Ir", "2t", 0.5, 0.5, 0.2528]], "relaxed_in": "r²SCAN", "starting_structure": "a guess, made by putting other elements into another crystal's structure, and relaxing or resizing it with learned potentials"}, "ground_state": {"method": "r²SCAN", "program": "dft", "energy_above_hull_meV_per_atom": 6, "magnetic_order": "none"}, "notes_on_the_results": {"notes": ["The parameters are for atoms at rest. Velocities are for the γ ray of 73 keV. The splitting has the sign of eQVzz, for the ground level's tabulated quadrupole moment Q of +751 mb (Stone, IAEA, INDC(NDS)-0833, 2021). A site's number counts its element's sites in the structure's order.", "At Ir1, a coarser mesh of k-points changes the quadrupole splitting by 0.03 mm/s.", "At Ir2, a coarser mesh of k-points changes the quadrupole splitting by 0.03 mm/s.", "By Löwdin's projections in the DFT code, Ir1's d orbitals hold 7.81 electrons, and dxy + dx²−y² − (dxz + dyz)/2 − dz² is +0.01, with z along the axis of Vzz; Ir2's d orbitals hold 7.78 electrons, and dxy + dx²−y² − (dxz + dyz)/2 − dz² is 0.00, with z along the axis of Vzz. These counts move charge from anions to cations, so they compare only between sites with like neighbours, and to about 0.03 electron. A positive imbalance makes Vzz more positive, but uneven p orbitals, which aren't counted, often outweigh it.", "The isomer shift is against Ir metal, from the density at the nucleus by a straight line that is fitted to the measured shifts of 7 sites. So few sites make the known error itself unsure, and five of them are complex ions, which we calculated in salts of our own choice."]}, "run_times": {"this_property": ["r²SCAN single point with electric field gradients (16 atoms, 648 k-points): 5.5 min on 4 vCPUs (Intel Xeon).", "r²SCAN single point with electric field gradients on a coarser k-mesh as a check (16 atoms, 320 k-points): 2.7 min on 4 vCPUs (Intel Xeon).", "r²SCAN single point (16 atoms, 320 k-points): 22 s on 16 vCPUs (AMD EPYC).", "Together these used 38 vCPU-minutes."]}}